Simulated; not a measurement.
{"formula": "Pd3ZnB", "space_group": "Cc", "property": "Bader charges", "method": {"name": "r²SCAN, with Bader's analysis of the density", "program": "our DFT code", "known_error": "In our tests on over 100 crystals, our DFT code's and VASP's mean charges of an element differed by 0.01 e in the median, and by about 0.3 e at most, in perchlorates, where our DFT code's match a calculation with all the electrons."}, "notes": ["Sites are numbered by element in the order of the structure's list, and are given only where an element's atoms differ by 0.05 e or more.", "A Bader charge is not an oxidation state: in a salt it's usually smaller, and in an alloy it also counts how the atoms share the space.", "Our own script averages the atoms' charges, and gives any maximum of the density on a bond between two like atoms of a non-metal or metalloid to those atoms.", "Electrons between the atoms, as in an electride, count as an atom's unless the density has a maximum there."], "values": {"mean_charges_e": {"Pd": -0.24, "Zn": 0.55, "B": 0.18}, "charges_of_unlike_sites_e": {"Pd1": -0.27, "Pd2": -0.26, "Pd3": -0.2}, "mean_basin_volumes_Å3": {"Pd": 16.2, "Zn": 12.2, "B": 6.7}}, "structure": {"cell": {"a": 9.488, "b": 5.684, "c": 5.55, "beta": 115.63}, "sites": [["Pd", "4a", 0, 0.0648, 0], ["Pd", "4a", 0.0294, 0.4242, 0.6676], ["Pd", "4a", 0.2794, 0.1937, 0.6303], ["Zn", "4a", 0.2619, 0.2856, 0.1009], ["B", "4a", 0.0448, 0.251, 0.3462]], "relaxed_in": "r²SCAN", "starting_structure": "a calculated one from the Open Quantum Materials Database"}, "ground_state": {"method": "r²SCAN", "program": "our DFT code", "energy_above_hull_meV_per_atom": 51, "magnetic_order": "none"}, "run_times": {"this_property": ["Our DFT code, r²SCAN single point with Bader charges (10 atoms, 648 k-points): 21 s on 16 vCPUs (AMD EPYC)."]}}